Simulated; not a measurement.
{"material": "amorphous SiO₂/largely crystalline HfO₂ with an oxide layer of 50% Nd and 50% Sc", "family": "dipole layers between amorphous silica and largely crystalline hafnia", "design": {"dopant": "Sc", "codopant": "Nd", "share": 50}, "added_cations_1e14_per_cm2": {"Nd": 3.63, "Sc": 3.63}, "method": "Learned potentials made this structure. NEP89 quenched the two films, and PET-MAD relaxed them, and then, with every mass set to 25 u, melted the middle of the stack at 5000 K, held it at 3200 K for 4.5 ps, cooled it to 1400 K in 9 ps and then to 100 K, and relaxed it. r²SCAN in our DFT code at 500 eV (PAW, Γ point, dipole correction) then relaxed it for up to 12 steps, towards 0.12 eV/Å. Atoms tagged 0 stayed where the potentials put them, and those tagged 2 moved as one body. The undoped stacks' and crystalline oxides' values were calculated beforehand in our DFT code, with the same PAW files. A threshold shift is the vacuum step of a blank, which is the same stack with a layer of HfO₂, less this stack's. The learned potential is poor for open 4f shells, so it melted La in place of Nd, and only the DFT relaxation tells the two apart. There Nd is trivalent, with its 4f electrons held in the core, so their levels are left out of the gap.", "check_against_measurements": "This method missed its check: for six elements, differences between mean shifts were 0.32 V off, where 0.25 was allowed and predicting no change gives 0.44. That supports a large change's direction, and not its size. The other quantities are unchecked. No measured shift was compared for Nd. Measured with Sc alone, in other stacks: −0.05 V for a whole film of its oxide, with fixed charge taken out (Adachi et al., ECS Transactions 11(4), 157, 2007).", "limits": "There is no silicon channel, gate metal or fixed charge, and the layer was put at the interface by hand. The potentials have no explicit long-range electrostatics. PET-MAD's energies favour large dipoles more than r²SCAN's do, so it probably exaggerates differences between layers. The slab's free faces can set its gap. The melt's height is fixed by an assumed volume for each oxide, which the added thickness mostly repeats.", "note": "This is one small glass. Its step scatters from glass to glass by 0.6 to 1.2 V, depending on the layer, so only the mean of many is a prediction. A state's shares are as our DFT code divides it among the atoms, and another division would give other shares.", "caution": "Some of these results are doubtful; see the notes after them.", "zero_of_the_shifts": "The blank only adds HfO₂ to HfO₂, which should shift nothing, yet its vacuum step lies 0.26 ± 0.05 V from that of the stack with no layer, for an unknown cause. So the zero of these shifts is unsure by about that much, and those from the blank were mostly more negative than the measured ones.", "threshold_shift_of_all_cells_V": {"mean": -0.433, "standard_error": 0.063, "cells": 128, "mean_from_the_stack_with_no_layer": -0.168}, "r2SCAN": {"vacuum_step_hafnia_less_silica_eV": -1.455, "slab_gap_eV": 3.995, "highest_filled_state_shares": {"O": 0.92, "Si": 0.0, "Hf": 0.01, "Nd": 0.02, "Sc": 0.05}, "lowest_empty_state_shares": {"O": 0.4, "Si": 0.0, "Hf": 0.6, "Nd": 0.0, "Sc": 0.0}, "threshold_shift_V": 0.504, "largest_force_left_eV_per_angstrom": 0.141, "dopants": {"Nd": {"effective_coordination_number": 5.56, "oxygen_bond_angstrom": 2.377, "share_of_its_oxygens_on_Si": 0.43, "share_of_its_oxygens_on_Hf": 0.61}, "Sc": {"effective_coordination_number": 4.81, "oxygen_bond_angstrom": 2.051, "share_of_its_oxygens_on_Si": 0.39, "share_of_its_oxygens_on_Hf": 0.56}}, "Si_O_Si_bridges": 40, "oxygens_on_one_Si": 17, "O_O_bonds": 0}, "structure_from_the_learned_potentials": {"cell_angstrom": [10.5, 10.5, 29.0], "elements": "O O O O Si O O Si O O O Si O O Si O O Si O O O O O O O O O O Si O Si O Si O O Si O Si O O O O Si O Si O O Si O O Si Si Si O O Si O O O O O Si Si O Si Si O Si Si Si O O O O O O O O O O Hf Hf Hf Hf Hf O Hf O O Hf Hf O O O O O O O O Hf O O O Hf Hf O Hf O O Hf Hf O Hf O O Hf O O O O O O Hf O O Hf Hf Hf O O Hf Hf Hf O Hf O O O O O O O O O O O Nd Sc Nd Sc O Sc O Nd Nd O O O O O Sc O O O", "tags": "01000010101100001000110010110110011101110110101010101000111111100011011021212121222121112212122222112212122111122221211112211211211122221111122111111111111111111111", "positions_angstrom": [[1.927, 1.31, 7.643], [9.329, 3.857, 11.077], [3.949, 4.829, 5.872], [0.362, 1.265, 5.522], [1.901, 1.433, 6.01], [4.692, 8.739, 5.388], [8.127, 0.401, 18.054], [2.369, 4.428, 6.002], [9.522, 0.871, 11.182], [0.579, 6.617, 7.446], [9.967, 5.678, 15.518], [7.043, 0.17, 15.03], [9.398, 4.539, 7.223], [5.057, 4.369, 8.073], [8.849, 8.543, 6.068], [2.846, 0.21, 5.496], [0.216, 9.534, 12.313], [0.757, 1.27, 8.76], [10.086, 7.746, 5.346], [2.122, 8.178, 5.867], [7.553, 4.481, 14.489], [7.443, 6.26, 12.449], [7.41, 8.107, 5.435], [7.438, 3.297, 8.448], [5.451, 2.669, 10.044], [5.612, 6.641, 6.682], [4.532, 7.928, 9.406], [2.952, 6.064, 10.568], [5.364, 5.053, 6.642], [1.145, 2.534, 12.162], [4.833, 1.63, 13.417], [6.166, 9.104, 7.506], [8.04, 3.655, 6.971], [5.167, 6.962, 11.643], [0.579, 4.993, 9.552], [8.609, 7.779, 9.237], [9.86, 1.13, 7.955], [10.369, 9.969, 10.783], [3.275, 1.444, 10.453], [0.56, 2.466, 9.808], [2.357, 2.89, 5.448], [9.444, 8.83, 10.112], [6.607, 6.506, 11.073], [6.804, 4.389, 6.161], [10.136, 2.453, 11.523], [1.598, 4.3, 7.458], [5.376, 0.924, 12.034], [5.981, 8.136, 6.198], [0.322, 0.158, 14.812], [1.528, 5.65, 5.247], [4.836, 1.192, 10.519], [9.491, 1.085, 6.368], [6.14, 3.869, 9.235], [8.904, 10.156, 5.916], [3.611, 9.394, 7.694], [0.962, 7.053, 5.929], [5.947, 1.345, 14.604], [9.029, 6.21, 9.511], [7.158, 7.664, 10.016], [0.941, 10.4, 9.658], [6.452, 5.107, 10.227], [7.069, 5.974, 14.059], [3.87, 7.398, 10.76], [8.875, 8.168, 7.642], [4.966, 9.235, 8.585], [0.256, 5.11, 7.961], [7.611, 9.935, 13.686], [8.931, 6.705, 16.202], [3.306, 9.262, 6.094], [9.856, 5.31, 10.605], [5.329, 10.486, 9.539], [8.444, 2.309, 6.148], [2.642, 6.576, 23.691], [9.765, 2.79, 19.917], [2.638, 1.327, 23.694], [5.845, 7.662, 18.795], [6.14, 9.017, 23.749], [4.391, 10.104, 18.348], [4.387, 1.367, 21.739], [8.248, 5.881, 17.58], [9.64, 5.205, 22.219], [4.39, 2.62, 23.323], [0.891, 7.869, 23.321], [9.596, 4.107, 18.318], [7.889, 7.87, 23.321], [2.851, 8.264, 11.668], [1.13, 6.525, 19.595], [9.678, 0.206, 20.11], [7.889, 1.369, 21.738], [0.89, 2.619, 23.322], [0.893, 1.506, 19.591], [2.64, 9.017, 23.753], [2.365, 4.688, 12.698], [0.892, 4.091, 21.933], [0.886, 1.368, 21.737], [2.64, 3.768, 23.751], [9.639, 6.574, 23.691], [7.887, 6.619, 21.736], [4.65, 5.188, 17.818], [1.772, 6.551, 12.276], [6.138, 6.576, 23.691], [9.64, 3.765, 23.744], [0.753, 5.322, 18.083], [2.642, 10.455, 22.224], [9.617, 9.374, 18.319], [6.14, 1.327, 23.694], [6.14, 5.206, 22.22], [2.703, 5.291, 20.12], [7.604, 3.304, 18.733], [7.707, 6.604, 19.533], [4.232, 1.257, 19.522], [7.89, 9.342, 21.933], [6.14, 10.456, 22.224], [9.64, 9.014, 23.744], [6.14, 3.767, 23.748], [8.057, 1.6, 19.678], [4.388, 6.617, 21.734], [0.606, 0.25, 17.819], [0.576, 8.369, 19.149], [2.484, 0.075, 20.036], [2.508, 9.169, 16.345], [4.39, 4.09, 21.934], [4.39, 7.868, 23.321], [8.044, 8.541, 19.249], [2.625, 2.527, 19.532], [7.89, 2.62, 23.322], [6.322, 9.569, 18.237], [10.263, 1.508, 16.303], [4.39, 9.34, 21.934], [9.45, 8.126, 16.769], [9.382, 0.319, 13.429], [4.451, 6.296, 19.42], [9.642, 10.455, 22.222], [0.894, 9.342, 21.935], [2.64, 5.205, 22.221], [7.889, 4.092, 21.932], [6.231, 0.447, 19.974], [9.532, 5.64, 19.983], [4.84, 2.382, 18.011], [6.212, 5.424, 20.139], [9.349, 2.327, 13.074], [9.64, 1.323, 23.694], [0.889, 6.616, 21.737], [0.579, 2.693, 17.85], [3.258, 3.894, 15.394], [8.981, 3.224, 16.516], [2.677, 3.918, 17.596], [3.802, 5.25, 14.117], [2.307, 9.37, 14.279], [2.297, 2.768, 13.859], [8.468, 0.947, 15.38], [9.465, 3.953, 14.675], [7.812, 7.032, 15.06], [6.3, 3.734, 16.85], [2.648, 3.582, 10.51], [4.4, 3.167, 13.124], [10.365, 6.177, 11.845], [3.393, 0.989, 13.9], [6.465, 9.783, 16.247], [2.501, 6.908, 14.047], [2.445, 9.283, 18.23], [5.516, 6.042, 14.412], [0.709, 2.796, 15.128], [2.896, 7.463, 18.898]]}, "structure_after_r2SCAN": {"cell_angstrom": [10.5, 10.5, 29.0], "elements": "O O O O Si O O Si O O O Si O O Si O O Si O O O O O O O O O O Si O Si O Si O O Si O Si O O O O Si O Si O O Si O O Si Si Si O O Si O O O O O Si Si O Si Si O Si Si Si O O O O O O O O O O Hf Hf Hf Hf Hf O Hf O O Hf Hf O O O O O O O O Hf O O O Hf Hf O Hf O O Hf Hf O Hf O O Hf O O O O O O Hf O O Hf Hf Hf O O Hf Hf Hf O Hf O O O O O O O O O O O Nd Sc Nd Sc O Sc O Nd Nd O O O O O Sc O O O", "tags": "01000010101100001000110010110110011101110110101010101000111111100011011021212121222121112212122222112212122111122221211112211211211122221111122111111111111111111111", "positions_angstrom": [[1.927, 1.31, 7.643], [9.176, 3.872, 10.833], [3.949, 4.829, 5.872], [0.362, 1.265, 5.522], [1.901, 1.433, 6.01], [4.692, 8.739, 5.388], [8.62, 0.676, 17.622], [2.369, 4.428, 6.002], [9.554, 0.897, 11.085], [0.579, 6.617, 7.446], [9.847, 5.733, 15.098], [6.954, 0.508, 14.741], [9.398, 4.539, 7.223], [5.057, 4.369, 8.073], [8.849, 8.543, 6.068], [2.846, 0.21, 5.496], [0.191, 9.561, 12.263], [0.757, 1.27, 8.76], [10.086, 7.746, 5.346], [2.122, 8.178, 5.867], [7.287, 4.55, 14.527], [7.328, 6.259, 12.453], [7.41, 8.107, 5.435], [7.438, 3.297, 8.448], [5.521, 2.658, 10.075], [5.612, 6.641, 6.682], [4.525, 7.942, 9.407], [2.822, 6.177, 10.522], [5.364, 5.053, 6.642], [1.046, 2.902, 12.076], [4.56, 1.681, 13.192], [6.166, 9.104, 7.506], [8.04, 3.655, 6.971], [5.095, 6.98, 11.607], [0.576, 5.018, 9.555], [8.575, 7.791, 9.215], [9.86, 1.13, 7.955], [10.365, 9.973, 10.723], [3.212, 1.609, 10.128], [0.547, 2.49, 9.781], [2.357, 2.89, 5.448], [9.441, 8.823, 10.088], [6.534, 6.522, 11.055], [6.804, 4.389, 6.161], [10.108, 2.56, 11.319], [1.598, 4.3, 7.458], [5.041, 0.786, 11.917], [5.981, 8.136, 6.198], [0.089, 0.153, 14.777], [1.528, 5.65, 5.247], [4.726, 1.233, 10.376], [9.491, 1.085, 6.368], [6.14, 3.866, 9.232], [8.904, 10.156, 5.916], [3.611, 9.394, 7.694], [0.962, 7.053, 5.929], [5.756, 1.549, 14.325], [8.996, 6.221, 9.395], [7.148, 7.678, 10.03], [0.964, 10.389, 9.633], [6.418, 5.13, 10.203], [6.83, 6.044, 14.026], [3.808, 7.451, 10.748], [8.875, 8.168, 7.642], [4.966, 9.235, 8.585], [0.256, 5.11, 7.961], [7.516, 10.152, 13.47], [8.932, 6.76, 15.923], [3.306, 9.262, 6.094], [9.774, 5.321, 10.506], [5.316, 10.529, 9.463], [8.444, 2.309, 6.148], [2.889, 6.651, 23.39], [10.005, 2.867, 19.678], [2.885, 1.402, 23.392], [6.056, 7.784, 18.496], [6.386, 9.091, 23.448], [4.579, 10.208, 18.063], [4.634, 1.441, 21.438], [8.406, 5.966, 17.378], [9.887, 5.28, 21.918], [4.637, 2.695, 23.022], [1.138, 7.943, 23.02], [9.814, 4.228, 18.109], [8.136, 7.944, 23.02], [2.823, 8.381, 11.643], [1.357, 6.631, 19.308], [9.915, 0.25, 19.814], [8.136, 1.444, 21.437], [1.137, 2.693, 23.021], [1.096, 1.542, 19.3], [2.887, 9.092, 23.452], [2.351, 5.05, 12.85], [1.138, 4.165, 21.632], [1.133, 1.443, 21.436], [2.887, 3.843, 23.45], [9.886, 6.648, 23.39], [8.134, 6.694, 21.435], [4.788, 5.371, 17.52], [1.577, 6.745, 12.186], [6.385, 6.65, 23.39], [9.887, 3.839, 23.443], [0.981, 5.427, 17.799], [2.889, 10.53, 21.923], [9.854, 9.444, 17.933], [6.386, 1.402, 23.392], [6.387, 5.28, 21.919], [2.944, 5.355, 19.795], [7.787, 3.41, 18.623], [7.932, 6.774, 19.272], [4.439, 1.332, 19.255], [8.136, 9.417, 21.632], [6.387, 10.53, 21.922], [9.887, 9.088, 23.443], [6.387, 3.842, 23.447], [8.32, 1.684, 19.389], [4.635, 6.692, 21.433], [0.874, 0.317, 17.534], [0.748, 8.426, 18.808], [2.715, 0.138, 19.766], [2.741, 9.091, 16.07], [4.636, 4.165, 21.633], [4.636, 7.942, 23.02], [8.245, 8.716, 18.892], [2.817, 2.569, 19.356], [8.137, 2.695, 23.021], [6.476, 9.666, 17.94], [10.172, 1.621, 16.172], [4.637, 9.415, 21.633], [9.562, 8.16, 16.436], [9.296, 0.463, 13.256], [4.667, 6.444, 19.148], [9.888, 10.53, 21.92], [1.141, 9.416, 21.634], [2.887, 5.28, 21.92], [8.136, 4.166, 21.631], [6.494, 0.523, 19.613], [9.759, 5.752, 19.712], [4.974, 2.533, 17.785], [6.443, 5.565, 19.831], [9.245, 2.447, 12.814], [9.887, 1.398, 23.393], [1.136, 6.691, 21.436], [0.755, 2.786, 17.578], [3.076, 4.154, 15.313], [9.006, 3.412, 16.409], [2.903, 3.987, 17.57], [3.385, 5.873, 14.452], [2.093, 9.618, 14.093], [2.21, 3.105, 13.81], [8.321, 1.404, 15.013], [9.26, 3.936, 14.434], [7.606, 7.091, 15.031], [6.507, 3.939, 16.781], [2.666, 3.718, 10.634], [4.068, 3.122, 12.637], [10.218, 6.166, 11.78], [3.171, 1.182, 13.907], [6.571, 10.108, 16.023], [2.015, 7.301, 13.994], [2.629, 9.383, 17.904], [5.268, 6.219, 14.291], [0.496, 2.837, 14.849], [3.105, 7.622, 18.743]]}, "notes_on_the_results": {"known_limit": "Where our DFT code holds a lanthanide's 4f shell in the core, it uses pslibrary's PAW files with an added f projector. That projector was set by agreement with VASP, so a repeat in VASP isn't wholly independent. "}, "run_times": ["melt and quench of 2 cells with the learned potential PET-MAD, 64 runs (164 atoms): 2,202 to 6,378 s each on 4 vCPUs (AMD EPYC, Intel Xeon).", "r²SCAN relaxation in our DFT code, 128 runs (164 atoms): 132 to 704 s each on 16 vCPUs (AMD EPYC, Intel Xeon).", "HSE06 single point in our DFT code, 4 runs (164 atoms): 435 to 778 s each on 16 vCPUs (AMD EPYC)."]}